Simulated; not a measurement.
{"formula": "Sc2Ni2Ga3", "space_group": "C2/m", "property": "electric field gradients and quadrupole couplings", "method": {"name": "r²SCAN", "program": "our DFT code", "known_error": "In our tests on 74 crystals, 83 quadrupole couplings of various elements lay typically 10% from the measured ones, and within 25% four times in five, though small ones can be far off."}, "notes": ["The gradients are for atoms at rest. Vzz is the tensor's principal value of largest size. A coupling is the size of eQVzz/h, for the isotope's tabulated quadrupole moment Q (Stone, IAEA, INDC(NDS)-0833, 2021). A site's number counts its element's sites in the structure's order.", "The gradient at Ni is less sure than the known error says. In our repeats of gradients over 0.3 × 10²¹ V/m² that passed our other checks, our DFT code's and VASP's sizes differed by over a quarter at 17 of 48 sites of Ni and 12 of 44 of Ir, against 4% of all others."], "caution": "Some of these results are doubtful; see the notes after them.", "structure": {"cell": {"a": 9.447, "b": 3.964, "c": 6.353, "beta": 114.19}, "sites": [["Sc", "4i", 0.3515, 0, 0.218], ["Ni", "4i", 0.366, 0, 0.7922], ["Ga", "2a", 0, 0, 0], ["Ga", "4i", 0.1265, 0, 0.4487]], "relaxed_in": "r²SCAN", "starting_structure": "a calculated one from the Alexandria database"}, "values": {"sites": {"Sc": {"Vzz_1e21_V_per_m2": -1.8, "asymmetry": 0.3, "isotope": "45Sc", "quadrupole_coupling_size_MHz": 9.57, "highest_NQR_line_MHz": 2.03}, "Ni": {"Vzz_1e21_V_per_m2": 2.35, "asymmetry": 0.53, "isotope": "61Ni", "quadrupole_coupling_size_MHz": 9.2, "highest_NQR_line_MHz": 4.81}, "Ga1": {"Vzz_1e21_V_per_m2": -8.32, "asymmetry": 0.98, "isotope": "69Ga", "quadrupole_coupling_size_MHz": 34.4, "highest_NQR_line_MHz": 19.8}, "Ga2": {"Vzz_1e21_V_per_m2": 5.26, "asymmetry": 0.31, "Vzz_axis": "at 62° to its shortest bond (to Ni)", "isotope": "69Ga", "quadrupole_coupling_size_MHz": 21.8, "highest_NQR_line_MHz": 11.0}}}, "ground_state": {"method": "r²SCAN", "program": "our DFT code", "energy_above_hull_meV_per_atom": 50, "magnetic_order": "none"}, "notes_on_the_results": {"notes": ["By Löwdin's projections, Ga1's p orbital along the axis of Vzz holds 1.02 electrons, and the two across it 0.86 each on average; Ga2's p orbital along the axis of Vzz holds 0.76 electrons, and the two across it 0.89 each on average. These counts move charge from anions to cations, so they compare only between sites with like neighbours, and to about 0.03 electron. In our tests an imbalance of under 0.2 electron followed the gradient poorly.", "At Sc and Ni, a coarser mesh of k-points may change the gradient by up to a quarter, or by 0.04 × 10²¹ V/m² where it is small.", "Where the asymmetry is near 1, Vzz's sign and axis say little."]}, "run_times": {"this_property": ["Our DFT code, r²SCAN single point with electric field gradients, 2 runs (7 atoms): 19 s (1,728 k-points) and 46 s (3,900 k-points) on 16 vCPUs (AMD EPYC).", "Our DFT code, r²SCAN single point (7 atoms, 864 k-points): 16 s on 16 vCPUs (AMD EPYC).", "Together these used 22 vCPU-minutes."]}}